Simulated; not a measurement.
{"formula": "Tl3PaSb3S8", "space_group": "R-3m", "property": "band gap", "method": {"name": "HSE06, without phonons or spin–orbit coupling", "program": "dft", "known_error": "We have no test on such magnets, and in our tests on four magnetic dioxides of actinides HSE06 missed the measured gap by 0.3 eV on average."}, "notes": ["Whether the gap is direct is judged in the zone of the magnetic cell, which is twice as large as the crystal's primitive cell and folds its bands.", "Spin–orbit coupling, which is left out, may narrow or close this gap.", "In our tests on 202 insulators with thallium, it took 0.15 eV off the gap in the median, and up to 1.0.", "HSE06 with spin–orbit coupling isn't set up here for magnets.", "The remaining notes are on the crystal's structure and ground state.", "Few compounds of Pa have been made, so a missing competing phase is likelier than usual.", "A partly filled 5f shell has several states in r²SCAN, and a calculation can end in one that is up to 0.1 eV per atom above the lowest, with another gap and another ranking of the magnetic orders.", "r²SCAN puts the filled 5f levels of protactinium too high and the empty ones too low, which can close a gap.", "r²SCAN+rVV10 can give a metal moments that are too large, or that the real one lacks, and can choose the wrong order."], "caution": "The crystal's structure or ground state is in some doubt; see the notes after the results.", "values": {"band_gap_eV": 0.74, "gap_type": "indirect", "least_direct_gap_eV": 0.85, "band_gap_with_spin_orbit_eV": null, "sizes_of_the_largest_moments_within_atomic_spheres_μB": {"Pa": 0.9}}, "structure": {"cell": {"a": 8.009, "c": 22.127}, "sites": [["Tl", "9d", 0.5, 0, 0.5], ["Pa", "3a", 0, 0, 0], ["Sb", "9e", 0.5, 0, 0], ["S", "6c", 0, 0, 0.2644], ["S", "18h", 0.1654, 0.8346, 0.0671]], "relaxed_in": "r²SCAN+rVV10", "starting_structure": "a calculated one from the Alexandria database"}, "ground_state": {"method": "r²SCAN+rVV10", "program": "dft", "energy_above_hull_meV_per_atom": 64, "band_gap_eV": 0.0, "band_gap_with_spin_orbit_eV": 0.0, "magnetic_order": "antiferromagnetic"}, "notes_on_the_results": {"notes": ["The structure was relaxed as a metal's, since r²SCAN+rVV10 leaves it no gap.", "The remaining notes are on the crystal's structure and ground state.", "The ground state's moments on protactinium are the spins alone, without the orbital moments that spin–orbit coupling brings. The real moments on protactinium, and their order, may be quite different, or they may vanish.", "The ground state's bands, in r²SCAN+rVV10, touch or overlap only slightly, and that functional can close a real gap.", "Spin–orbit coupling takes the ground state's density of states at the Fermi level from 0.07 to 0.24 per eV per atom."]}, "run_times": {"this_property": ["HSE06 single point with band energies, 3 runs (30 atoms, 15 k-points, spin-polarised): from 11 min to 16 min (both of those: bands at 6 k-points) on 32 vCPUs, summing to 41 min.", "PBEsol+U single point, 2 runs (30 atoms, 4 k-points, spin-polarised): 28 s to 1.8 min each on 4 vCPUs (Intel Xeon).", "PBEsol+U single point (30 atoms, 4 k-points, spin-polarised): 88 s on 16 vCPUs (Intel Xeon).", "PBEsol+U search for the lowest filling of the orbitals (30 atoms, 4 k-points, spin-polarised, light settings): 8.1 min on 4 vCPUs (Intel Xeon).", "Together these used 23 vCPU-hours."]}}